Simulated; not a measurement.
{"formula": "PbICl", "space_group": "Pnma", "property": "core-level shift in X-ray photoemission", "of": {"line": "Cl 2p", "reference": "BiOCl, in space group 129"}, "method": {"name": "r²SCAN without spin–orbit coupling, with a core electron taken out of one atom in a supercell of 48 atoms, and the valence electrons relaxed (ΔSCF). Our own script subtracts the reference crystal's result", "program": "VASP 6.6.1, with our DFT code and pydefect 0.10.1 for a charged supercell's images", "known_error": "Our only tests on halogens were five lines of Cl, Br and I in semiconductors without moments, whose shifts lay from 0.3 eV below rough measured ones to 1.7 above them."}, "notes": ["The hole leaves the supercell charged. The screening part includes a correction of +0.28 eV for its periodic images, with the electrons' permittivity of 6.3 to 7.0 that our DFT code gives in r²SCAN.", "Counted from the valence band's top, as the known error's measurements of such crystals are too, a shift tells as much of that top as of the atom's charge. Counted from the Fermi level, as most spectra are, the line would lie higher by up to that top's real distance from the conduction band. The top is r²SCAN's, whose error differs between kinds of state, so a small shift between two crystals with unlike tops may be the functional's.", "If the valence band's top is mainly of the p states of I, spin–orbit coupling would raise it, and the shift with it, by tenths of an eV.", "The reference is counted from its valence band's top, so the shift is higher than it would be from its Fermi level, by up to its gap. The reference's hole is corrected for its periodic images, and that is subtracted with it.", "A positive shift is a higher binding energy than the reference's. The initial-state part is from the level's depth in the ground state, and the screening part is positive where the hole is screened less well than in the reference. Satellites, vibrations and surfaces are left out.", "The level's depth is from the crystal's own cell, and the screening part from two runs of the supercell with the same settings, with the hole and without. There the hole's atom is a species of its own, and the others may have softer PAW files.", "The reference was calculated at its measured structure.", "The remaining notes are on the crystal's structure and ground state.", "Without spin–orbit coupling, the gap in r²SCAN+rVV10 of a halide of Tl or Pb is typically about 10% too narrow.", "With spin–orbit coupling a gap in r²SCAN+rVV10 is usually too narrow, so it needn't be nearer the real one than the gap without."], "caution": "The crystal's structure or ground state is in some doubt; see the notes after the results.", "structure": {"cell": {"a": 8.177, "b": 4.59, "c": 9.634}, "sites": [["Pb", "4c", 0.2069, 0.25, 0.1237], ["I", "4c", 0.4689, 0.25, 0.8304], ["Cl", "4c", 0.3598, 0.25, 0.4405]], "relaxed_in": "r²SCAN+rVV10", "starting_structure": "a calculated one from the Materials Project"}, "values": {"binding_energy_from_the_valence_band_top_eV": 196.09, "binding_energy_shift_eV": 0.59, "initial_state_part_eV": 0.78, "screening_part_eV": -0.19, "counted_from": "the valence band's top", "reference_counted_from": "the valence band's top"}, "ground_state": {"method": "r²SCAN+rVV10", "program": "our DFT code", "energy_above_hull_meV_per_atom": 0, "magnetic_order": "none"}, "notes_on_the_results": {"notes": ["The binding energy is that of Cl 2p3/2, on a scale that puts BiOCl at 195.5 eV, which we worked out from the spectra of Bhachu et al., 2016. That value is good only to about half an eV.", "The remaining notes are on the crystal's structure and ground state.", "Learned potentials relaxed some other structures of this formula and put them higher, and DFT didn't calculate them, so one may still be lower."]}, "run_times": {"this_property": ["Our DFT code, r²SCAN DFPT permittivity and Born charges with their ground state (12 atoms, 45 k-points, further k-points of its own for the field's response): 21 s on 16 vCPUs (AMD EPYC).", "pydefect, image-charge correction, 2 runs: 2 s each on 4 vCPUs (AMD EPYC).", "Our DFT code, r²SCAN DFPT permittivity and Born charges with their ground state (6 atoms, 72 k-points, further k-points of its own for the field's response): 10 s on 4 vCPUs (AMD EPYC).", "Its runs, timed or not, include those on its reference."]}}